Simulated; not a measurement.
{"formula": "C26H24Cl2N8NiO10S2", "space_group": "P-1", "property": "Bader charges", "method": {"name": "r²SCAN+rVV10, with Bader's analysis of the density", "program": "our DFT code", "known_error": "In our tests on over 100 crystals, our DFT code's and VASP's mean charges of an element differed by 0.01 e in the median, and by about 0.3 e at most, in perchlorates, where our DFT code's match a calculation with all the electrons."}, "notes": ["Sites are numbered by element in the order of the structure's list, and are given only where an element's atoms differ by 0.05 e or more.", "A Bader charge is not an oxidation state: in a salt it's usually smaller, and in an alloy it also counts how the atoms share the space.", "Our own script averages the atoms' charges, and gives any maximum of the density on a bond between two like atoms of a non-metal or metalloid to those atoms.", "The remaining notes are on the crystal's structure and ground state.", "Without a U, the gap in r²SCAN+rVV10 of a compound with moments on an open d shell can be several times too narrow.", "r²SCAN+rVV10 can choose the wrong magnetic order, or give one to a crystal that really has none."], "caution": "The crystal's structure or ground state is in some doubt; see the notes after the results.", "values": {"mean_charges_e": {"Ni": 1.29, "C": 0.27, "O": -1.08, "N": -1.02, "H": 0.14, "S": 0.4, "Cl": 3.29}, "charges_of_unlike_sites_e": {"C1": -0.03, "C2": 0.58, "C3": 0.47, "C4": -0.02, "C5": 0.58, "C6": -0.02, "C7": 0.39, "C8": 0.53, "C9": 0.55, "C10": 0.44, "C11": 0.0, "C12": 0.0, "C13": 0.0, "O1": -1.17, "O2": -1.03, "O3": -1.06, "O4": -1.06, "O5": -1.05, "N1": -0.72, "N2": -0.77, "N3": -1.28, "N4": -1.3, "H1": 0.08, "H2": 0.13, "H3": 0.11, "H4": 0.07, "H5": 0.64, "H6": 0.13, "H7": 0.06, "H8": 0.05, "H9": 0.04, "H10": 0.11, "H11": 0.11, "H12": 0.13}, "mean_basin_volumes_Å3": {"Ni": 9.0, "C": 9.9, "O": 16.3, "N": 13.6, "H": 5.9, "S": 25.1, "Cl": 5.4}}, "structure": {"cell": {"a": 8.751, "b": 9.424, "c": 9.42, "alpha": 87.94, "beta": 89.49, "gamma": 73.51}, "sites": [["Ni", "1a", 0, 0, 0], ["C", "2i", 0.0238, 0.7482, 0.5361], ["C", "2i", 0.0314, 0.4633, 0.2851], ["C", "2i", 0.0687, 0.5708, 0.186], ["C", "2i", 0.1154, 0.5063, 0.6462], ["C", "2i", 0.119, 0.2329, 0.3906], ["C", "2i", 0.143, 0.6154, 0.555], ["C", "2i", 0.1734, 0.6952, 0.0031], ["C", "2i", 0.2348, 0.9645, 0.7469], ["C", "2i", 0.2464, 0.7558, 0.8861], ["C", "2i", 0.3046, 0.0808, 0.0701], ["C", "2i", 0.3619, 0.8867, 0.6648], ["C", "2i", 0.375, 0.6715, 0.8106], ["C", "2i", 0.4338, 0.7382, 0.6973], ["O", "2i", 0.1701, 0.0414, 0.1294], ["O", "2i", 0.2919, 0.8228, 0.3211], ["O", "2i", 0.4382, 0.1839, 0.6419], ["O", "2i", 0.4845, 0.595, 0.3717], ["O", "2i", 0.4883, 0.7192, 0.1488], ["N", "2i", 0.0075, 0.2881, 0.8246], ["N", "2i", 0.0533, 0.7822, 0.0722], ["N", "2i", 0.147, 0.3356, 0.3018], ["N", "2i", 0.177, 0.901, 0.8556], ["H", "2i", 0.042, 0.835, 0.4653], ["H", "2i", 0.1787, 0.0818, 0.7273], ["H", "2i", 0.2039, 0.4006, 0.6641], ["H", "2i", 0.2149, 0.1306, 0.4034], ["H", "2i", 0.2114, 0.9603, 0.1998], ["H", "2i", 0.2559, 0.5969, 0.5001], ["H", "2i", 0.2616, 0.1651, 0.9863], ["H", "2i", 0.3622, 0.1264, 0.1522], ["H", "2i", 0.3889, -0.0159, 0.0259], ["H", "2i", 0.404, 0.943, 0.5775], ["H", "2i", 0.4259, 0.5551, 0.8381], ["H", "2i", 0.4671, 0.3252, 0.3645], ["S", "2i", 0.2237, 0.515, 0.0657], ["Cl", "2i", 0.4587, 0.7374, 0.2996]], "relaxed_in": "r²SCAN+rVV10", "starting_structure": "a measured one from the Crystallography Open Database"}, "ground_state": {"method": "r²SCAN+rVV10", "program": "our DFT code", "energy_above_hull_meV_per_atom": 486, "magnetic_order": "ferromagnetic", "kind_of_order_is_decided_in_this_method": false}, "notes_on_the_results": {"notes": ["The remaining notes are on the crystal's structure and ground state.", "The magnetic order is undecided, since the lowest states are too close to rank with confidence. The spins lie 8.8 Å or more apart and hardly couple, so they would be paramagnetic at all but the lowest temperatures."]}, "run_times": {"this_property": ["Our DFT code, r²SCAN+rVV10 single point with Bader charges (73 atoms, 64 k-points, spin-polarised): 5.1 min on 16 vCPUs (Intel Xeon)."]}}